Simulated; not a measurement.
{"formula": "Y3Fe5O12", "space_group": "Ia-3d", "property": "relaxed structure and ground state", "method": {"name": "PBE0", "program": "dft", "in_general": "The crystal is relaxed with density functional theory in a plane-wave PAW code, using PBE0, a hybrid functional with a quarter of exact exchange, with spin. DFT starts from a learned potential's guess (PET-MAD or PET-OMat) where that lies near the starting structure, and from the starting structure too where the guess goes far. A few collinear magnetic orders are tried wherever a moment survives, and the relaxation keeps the starting symmetry unless such an order lowers it. All this is at 0 K, for perfectly ordered crystals, without zero-point energy, spin–orbit coupling, a Hubbard U or long-range dispersion forces. Here r²SCAN relaxes each crystal first and searches its magnetic orders. PBE0 then relaxes it again on a coarser k-mesh, and its energy is corrected to the usual mesh by the change that r²SCAN shows between the two. In HSE06, where we tested it, that leaves an error of about 2 meV per atom in an insulator, and up to 20 in a metal. Where both functionals give a crystal no moments and a gap of over 0.15 eV, and r²SCAN shows that the coarser mesh displaces its structure, that is corrected in the same way."}, "structure": {"cell": {"a": 12.367}, "sites": [["Y", "24c", 0.125, 0, 0.25], ["Fe", "16a", 0, 0, 0], ["Fe", "24d", 0.375, 0, 0.25], ["O", "96h", 0.0268, 0.0563, 0.6508]], "relaxed_in": "PBE0", "starting_structure": "a measured one from the Crystallography Open Database", "before_relaxation": {"space_group": "Ia-3d", "cell": {"a": 12.375}, "sites": [["Y", "24c", 0.125, 0, 0.25], ["Fe", "16a", 0, 0, 0], ["Fe", "24d", 0.375, 0, 0.25], ["O", "96h", 0.0269, 0.057, 0.6501]]}}, "values": {"volume_Å3_per_atom": 11.82, "density_g_per_cm3": 5.18, "formation_energy_eV_per_atom": -2.547, "band_gap_eV": 3.97, "least_direct_gap_eV": 4.11, "magnetic_order": "ferrimagnetic", "net_spin_moment_μB_per_formula_unit": 5.0, "largest_atomic_spin_moment_μB": 4.03}, "measured": ["Measured at an unlisted temperature: a = 12.375 Å (Nakatsuka et al., Acta Crystallographica B, 1995; COD 2101364). The relaxed volume is 0.2% smaller. In the measured cell, the relaxed fractional coordinates put every atom within 0.02 Å of its measured place."], "notes_on_the_results": {"notes": ["Relaxed Y₃Fe₅O₁₂: space group Ia-3d, 80 atoms in the primitive cell, 11.82 Å³ per atom, 5.18 g/cm³", "Neighbours: Y has 8 O (4 at 2.35 and 4 at 2.44 Å). Fe1 has 6 O at 2.02 Å [FeO₆ octahedron, angles 84 to 96°]. Fe2 has 4 O at 1.86 Å [FeO₄ tetrahedron, angles 99 to 115°]. O has 2 Fe at 1.86 and 2.02 Å (126° apart) and 2 Y at 2.35 and 2.44 Å. The shortest Y–Fe distance is 3.09 Å, Fe–Fe 3.46 Å and Y–Y 3.79 Å.", "Formation energy: −2.547 eV per atom, from hcp Y (space group P6_3/mmc, ferromagnetic in the lowest state that our search found in PBE0, unlike the real metal), ferromagnetic bcc Fe (space group Im-3m) and O₂ molecules.", "Magnetism: undecided, since a doubled cell would be over our limit of 80 atoms, and so no order that alternates from cell to cell was tried. The results here are for the lowest order that was found without doubling the cell, which is ferrimagnetic, with a net moment of 5.00 μB per formula unit (μ₀M = 0.246 T). That doubt is from r²SCAN's search. Spins are opposed in all of the Fe1–Fe2 pairs at 3.46 Å and in none of the Fe2–Fe2 pairs at 3.79 Å. The moments within atomic spheres, whose radii are about 0.4 of each atom's shortest bond and so grow with it, are Fe1 −4.03, Fe2 3.74, O 0.07 μB. r²SCAN searched the magnetic orders from 78 collinear starts, and its best with opposed spins was then relaxed in PBE0, as were parallel spins. In PBE0 it lies 182 meV per Fe below them. In r²SCAN itself, the best order with opposed spins lies 280 meV per Fe below parallel spins.", "r²SCAN had relaxed the crystal to 11.78 Å³ per atom.", "Band gap (PBE0): 3.97 eV, from the top of the valence bands at Γ in the majority spin to the bottom of the conduction bands at Γ in the other. The least direct gap within one spin is 4.11 eV, at Γ. On this structure r²SCAN's gap is 1.51 eV, and its least direct gap within one spin is 1.67 eV."]}, "run_times": {"this_calculation": ["The learned potential PET-OMat, first guess at the structure, which DFT may not use (80 atoms): 10 s on 4 vCPUs (Intel Xeon).", "r²SCAN single point, 83 runs (80 atoms): from 16 s (3×3×3 k-mesh, light settings) to 8.5 min (3×3×3 k-mesh, spin-polarised, light settings) on 16 vCPUs, summing to 3.3 h.", "r²SCAN single point, 2 runs (80 atoms, 2 k-points, spin-polarised): 96 s to 2.2 min each on 4 vCPUs (Intel Xeon).", "r²SCAN relaxation, 2 runs (80 atoms, 3×3×3 k-mesh, spin-polarised): 2.8 min (5 steps) and 3.7 min (6 steps) on 16 vCPUs (AMD EPYC).", "PBE0 single point, 5 runs (80 atoms, spin-polarised): from 6.2 min to 32 min (both of those: 2 k-points) on 32 vCPUs, summing to 74 min.", "PBEsol+U single point, 2 runs (80 atoms, 2×2×2 k-mesh, spin-polarised): 2.2 to 2.4 min each on 4 vCPUs (Intel Xeon).", "PBE0 relaxation, 2 runs (80 atoms, 2 k-points, spin-polarised, 4 steps): 23 to 32 min each on 32 vCPUs (Intel Xeon).", "r²SCAN single point with band energies, 3 runs (80 atoms, 4×4×4 k-mesh, spin-polarised): from 2.5 min (bands at 2 k-points) to 5.3 min (bands at 8 k-points) on 16 vCPUs, summing to 10 min.", "Together these used 126 vCPU-hours."]}}